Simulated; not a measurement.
{"formula": "Nb6FeIn", "space_group": "Pm-3", "property": "Bader charges", "method": {"name": "r²SCAN, with Bader's analysis of the density", "program": "our DFT code", "known_error": "In our tests on over 100 crystals, our DFT code's and VASP's mean charges of an element differed by 0.01 e in the median, and by about 0.3 e at most, in perchlorates, where our DFT code's match a calculation with all the electrons."}, "notes": ["A Bader charge is not an oxidation state: in a salt it's usually smaller, and in an alloy it also counts how the atoms share the space.", "Our own script averages the atoms' charges, and gives any maximum of the density on a bond between two like atoms of a non-metal or metalloid to those atoms.", "Electrons between the atoms, as in an electride, count as an atom's unless the density has a maximum there.", "The remaining notes are on the crystal's structure and ground state.", "r²SCAN puts the magnetic metals Cr, Fe and Co too low in energy beside many of their compounds, so one that has been made can seem unstable, most of all where that element is among its competing phases.", "r²SCAN can give a metal moments that are too large, or that the real one lacks, and can choose the wrong order."], "values": {"mean_charges_e": {"Nb": 0.27, "Fe": -0.73, "In": -0.89}, "mean_basin_volumes_Å3": {"Nb": 17.4, "Fe": 16.5, "In": 20.5}}, "structure": {"cell": {"a": 5.209}, "sites": [["Nb", "6f", 0.2392, 0, 0.5], ["Fe", "1a", 0, 0, 0], ["In", "1b", 0.5, 0.5, 0.5]], "relaxed_in": "r²SCAN", "starting_structure": "a calculated one from the Alexandria database"}, "ground_state": {"method": "r²SCAN", "program": "our DFT code", "energy_above_hull_meV_per_atom": 46, "magnetic_order": "antiferromagnetic"}, "run_times": {"this_property": ["Our DFT code, r²SCAN single point with Bader charges (16 atoms, 7×7×7 k-mesh, spin-polarised): 27 s on 16 vCPUs (AMD EPYC)."]}}